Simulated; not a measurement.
{"formula": "Na2Pd(NO3)4", "space_group": "P2_1/c", "property": "surface energy and band edges", "of": {"face": "(1 0 0)", "termination": "O, with O at 0.48 Å and N at 0.68 Å beneath it as cut"}, "method": {"name": "r²SCAN on a slab, with HSE06 for the band edges that are marked so", "program": "dft", "known_error": "In our tests on ten faces, ionisation energies were on average 0.4 eV off in HSE06 and 0.8 in r²SCAN, and up to 1.1 and 1.7 too low (MgO), and seven faces' affinities 0.3 and 0.4 eV off on average, and up to 0.9 and 1.2; the surface energy is untested."}, "notes": ["The cut breaks 5.7 Na–O (2.37 Å) bonds per nm², for the two new faces together.", "The slab is bare and stoichiometric. A learned potential (PET-OMat) chose its cut and starting positions, from which r²SCAN relaxed it, with its middle held. A reconstruction may have been missed.", "The remaining notes are on the crystal's structure and ground state.", "In our tests on compounds of Rh, Ir, Pd, Pt or Au with oxygen or a halogen, the gap in r²SCAN was typically 30 to 50% narrower than HSE06's, which may itself be too wide."], "caution": "Some of these results are doubtful; see the notes after them.", "structure": {"cell": {"a": 7.081, "b": 7.836, "c": 8.941, "beta": 92.61}, "sites": [["Na", "4e", 0.276, 0.0654, 0.3813], ["Pd", "2a", 0, 0, 0], ["N", "4e", 0.1444, 0.1029, 0.7206], ["N", "4e", 0.3141, 0.7182, 0.5682], ["O", "4e", 0.0519, 0.5221, 0.1779], ["O", "4e", 0.1484, 0.1462, 0.8619], ["O", "4e", 0.1755, 0.6977, 0.4693], ["O", "4e", 0.237, 0.1931, 0.6389], ["O", "4e", 0.3431, 0.6136, 0.6682], ["O", "4e", 0.4107, 0.6521, 0.0526]], "relaxed_in": "r²SCAN", "starting_structure": "a measured one from the Crystallography Open Database", "slab": {"atoms": 114, "thickness_A": 21.2, "surface_cell": {"a": 7.84, "b": 8.94, "gamma": 90.0}}}, "values": {"surface_energy_J_per_m2": 0.11, "ionisation_energy_eV": 6.4, "electron_affinity_eV": 4.2, "ionisation_energy_hse06_eV": 7.52, "electron_affinity_hse06_eV": 3.6, "gap_at_face_eV": 2.19, "tensile_surface_stress_averaged_over_directions_N_per_m": 0.2, "outer_atoms_move_out_from_slab_middle_A": {"O": 0.02}}, "ground_state": {"method": "r²SCAN", "program": "dft", "energy_above_hull_meV_per_atom": 0, "magnetic_order": "none"}, "notes_on_the_results": {"notes": ["The face is weakly bound and r²SCAN lacks long-range dispersion forces, so its surface energy may be too low."]}, "run_times": {"this_property": ["The learned potential PET-OMat, first guess at the structure, which DFT may not use (38 atoms): 14 s on 4 vCPUs (AMD EPYC).", "The learned potential PET-OMat, screening and relaxations of candidate slabs, 4 runs: from 1.7 min (at most 128 atoms, 1 face) to 19 min (at most 128 atoms, 12 faces) on 16 vCPUs, summing to 35 min.", "r²SCAN relaxation in a fixed cell, 6 runs (cell with vacuum): from 34 s (114 atoms, 6 k-points, 5 steps) to 1.7 min (76 atoms, 6 k-points, 6 steps) on 16 vCPUs, summing to 5.8 min.", "r²SCAN single point, 12 runs: from 4 s (38 atoms, 3×3×3 k-mesh) to 2.5 min (114 atoms, 9 k-points, cell with vacuum) on 16 vCPUs, summing to 6.0 min.", "r²SCAN single point with band energies, 4 runs: from 6 s (38 atoms, 3×3×3 k-mesh, bands at 1 k-point) to 91 s (114 atoms, 9 k-points, bands at 20 k-points, cell with vacuum) on 16 vCPUs, summing to 3.8 min.", "r²SCAN single point with band energies (38 atoms, 24 k-points, bands at 1 k-point): 24 s on 4 vCPUs (Intel Xeon).", "HSE06 single point with band energies (38 atoms, 24 k-points, bands at 2 k-points): 24 s on 32 vCPUs (Intel Xeon).", "HSE06 single point, 3 runs (76 atoms, 4 k-points, cell with vacuum): 53 to 73 s each on 16 vCPUs (AMD EPYC), summing to 3.1 min.", "Together these used 15 vCPU-hours.", "These runs were for 3 cuts of its faces together."]}}